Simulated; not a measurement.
{"material": "amorphous Sb₃₅Te₄₂Se₂₃", "family": "selector and phase-change alloys", "design": {"base": "Te", "second": "Sb", "second_percent": 35, "third": "Se", "third_percent": 23, "fourth": null, "fourth_percent": 0}, "nominal_atomic_percent": {"Sb": 35.0, "Se": 23.0, "Te": 42.0}, "method": "One cell of this glass, which learned potentials quenched from the melt and DFT then relaxed. One cell's values scatter about the glass's. The melts were cooled under a load, which was chosen to bring six trial glasses near their measured densities. So fast a quench leaves more disorder than a real glass has, and the composition may really crystallise or unmix. The cells were relaxed in r²SCAN+rVV10 at one k-point, without spin, first by VASP and then more tightly by our DFT code, which moved this cell's atoms by up to 1.44 Å. The density, the neighbours, the spectrum and HSE06's levels are our DFT code's, of the cells as it left them. The moduli, the formation energy and any dielectric constant are VASP's, of the cells as VASP had left them. A cell counts as relaxed if no force is over 0.15 eV/Å. A learned potential proposes how the ions follow a strain or a field, and directions in which it slides are pinned. That can leave one cell's modulus a fifth too high. The moduli are Voigt's averages, an upper bound. Neighbours are counted within 0.4 Å of the sum of their covalent radii but not across four-membered rings, and their means are over the atoms. The mean bond length averages each kind of bond's median. The formation energy is from the elements' crystals and molecules, whose runs had their own cutoff and k-meshes, with no correction. The electrons' responses are plain r²SCAN's. The spectrum is our DFT code's, of independent electrons on a 2×2×2 mesh, with the empty bands raised by HSE06's shift. Tauc's line is fitted where α is 100,000 to 400,000 per cm. The index is at 1550 nm, from that spectrum alone. The index leaves out the defects' absorption, below the Tauc gap or under 0.25 eV in r²SCAN. From that cut up to the foot of the range of Tauc's fit, or to 0.2 eV above the cut if that is higher, ε₂ is capped by a curve of Tauc's form, (1 − cut/E)², which is scaled to meet the spectrum there, so that ε₂ falls to zero with no step. That shape is a choice. The cut, and the share of ε₂ that the cap keeps, are the whole glass's. A nearly gapless cell's index can be a fifth from the others'. In plain r²SCAN this cell's gap is 0.90 eV at Γ, but 0.74 eV on the spectrum's mesh, so a gap at Γ overstates its band gap.", "check_against_measurements": {"summary": "Against measurements on chalcogenide films and glasses, this method's mean error, and its root-mean-square error in a change, were: density 3% low and 4% (32 cases, and 1 with no value); Young's modulus 14% low and 20% (32 cases); index 7% high and 11% (18 cases); dielectric constant κ 4% high and 24% (8 cases, and 2 with no value); Tauc gap 22% low and 29% (27 cases). Over amorphous materials of all sorts, they were 1% high and 2% for 50 bond lengths, and 1% high and 13% for 53 coordination numbers. Between like materials the Tauc gap did no better than predicting no change. There were too few cases to judge dielectric constant κ. No formation energy or thermal conductivity was compared. The check didn't have the cap on the spectrum, or our DFT code's relaxation, spectra and levels, so the errors with those are untested.", "properties": {"density": {"bar": "met", "least_change_taken_as_resolved": "10%"}, "Young's modulus": {"bar": "missed, with an error in a change of 20%, against a bar of 13% and 44% for predicting no change", "least_change_taken_as_resolved": "22%"}, "refractive index": {"bar": "missed, with an error in a change of 11%, against a bar of 3.5% and 22% for predicting no change", "least_change_taken_as_resolved": "13%"}, "mean bond length": {"bar": "missed, with an error in a change of 2.7% among films, against a bar of 2% and 22% for predicting no change", "least_change_taken_as_resolved": "4%"}, "mean coordination number": {"bar": "missed, with an error in a change of 13% (15% among films), against a bar of 10% and 69% for predicting no change", "least_change_taken_as_resolved": "17%"}}, "failed": {"Tauc gap, between like materials": "an error in a change of 29%, against a bar of 9% and 24% for predicting no change"}}, "atoms_in_the_cell": {"Sb": 36, "Se": 23, "Te": 43}, "density_g_per_cm3": 5.636, "youngs_modulus_gpa": null, "mean_coordination": 2.588, "mean_bond_length_angstrom": 2.792, "formation_energy_ev_per_atom": -0.067, "static_dielectric_constant": 37.899, "refractive_index": 4.168, "tauc_gap_ev": 0.956, "bulk_modulus_gpa": null, "shear_modulus_gpa": null, "electronic_dielectric_constant": 15.633, "hse06_gap_between_levels_at_gamma_ev": 1.18, "failures": [], "structure_from_the_learned_potential": {"cubic_cell_side_angstrom": 14.893, "positions_angstrom": {"Sb": [[4.416, 12.157, 14.878], [3.432, 4.167, 12.599], [5.914, 14.014, 6.597], [2.569, 1.155, 0.663], [11.439, 6.183, 9.891], [0.059, 7.895, 12.09], [0.39, 5.64, 4.212], [3.755, 6.834, 6.193], [0.329, 7.075, 8.214], [0.41, 10.343, 3.569], [14.419, 4.099, 10.837], [9.103, 2.872, 9.038], [9.845, 1.697, 1.168], [0.074, 4.854, 0.259], [7.005, 5.093, 5.727], [7.002, 6.698, 9.975], [11.323, 9.344, 2.416], [0.235, 13.201, 13.354], [8.177, 11.467, 1.234], [11.306, 13.032, 7.94], [8.395, 6.946, 1.933], [7.57, 1.613, 3.85], [10.276, 13.577, 4.008], [6.816, 8.601, 13.535], [12.739, 1.226, 9.706], [8.879, 4.939, 12.866], [1.887, 0.746, 10.785], [3.856, 3.166, 6.685], [7.244, 10.217, 6.936], [10.418, 14.248, 12.627], [3.577, 5.792, 2.036], [14.486, 1.755, 3.642], [0.712, 14.452, 6.763], [5.707, 0.704, 13.108], [11.698, 4.96, 2.651], [7.817, 12.498, 9.835]], "Se": [[1.771, 4.898, 6.62], [9.938, 9.887, 0.183], [4.811, 4.152, 4.444], [13.486, 3.763, 4.952], [6.83, 6.258, 14.79], [10.745, 3.815, 11.028], [2.533, 7.585, 3.495], [13.756, 6.581, 2.058], [5.445, 11.728, 12.49], [13.209, 4.888, 8.493], [13.482, 14.868, 5.312], [13.562, 13.709, 8.995], [10.117, 14.812, 10.115], [3.959, 2.292, 10.675], [10.536, 6.296, 0.626], [1.769, 3.829, 2.296], [8.243, 12.925, 7.19], [3.282, 14.479, 13.533], [6.935, 4.359, 11.181], [6.472, 10.222, 9.442], [5.18, 5.267, 7.979], [8.39, 4.732, 3.266], [7.665, 13.849, 3.91]], "Te": [[9.248, 5.536, 7.998], [2.759, 8.722, 8.093], [1.755, 5.758, 10.366], [13.563, 8.831, 9.796], [1.99, 10.692, 14.318], [4.432, 10.843, 4.1], [9.248, 10.643, 3.876], [12.485, 2.775, 0.842], [11.171, 1.801, 7.358], [13.709, 7.815, 5.522], [0.381, 11.338, 6.255], [2.246, 1.132, 4.826], [12.768, 11.683, 13.225], [6.502, 7.873, 5.167], [5.698, 14.744, 9.295], [6.647, 14.532, 0.695], [5.168, 3.003, 14.622], [2.482, 10.029, 11.607], [5.761, 9.752, 1.206], [2.34, 12.329, 2.803], [7.054, 2.015, 6.615], [0.692, 11.823, 10.398], [0.581, 2.013, 8.506], [4.283, 11.556, 6.753], [9.172, 7.608, 11.749], [0.305, 14.222, 1.226], [10.711, 13.879, 1.188], [10.396, 10.978, 9.802], [11.111, 7.056, 5.084], [1.066, 2.705, 13.258], [9.97, 9.211, 7.633], [4.814, 7.509, 11.916], [2.224, 6.611, 14.47], [7.976, 11.946, 13.02], [13.047, 5.802, 12.775], [13.43, 9.213, 14.183], [8.861, 1.643, 13.207], [12.514, 10.828, 6.499], [10.371, 1.736, 4.185], [3.077, 13.341, 9.544], [13.1, 0.472, 12.844], [13.098, 11.647, 2.463], [4.593, 0.131, 2.56]]}}, "structure_relaxed_by_dft": {"cubic_cell_side_angstrom": 15.1, "positions_angstrom": {"Sb": [[4.635, 12.511, 0.243], [3.546, 4.245, 12.772], [5.6, 14.234, 7.07], [2.754, 1.318, 1.008], [11.56, 5.671, 9.983], [0.04, 7.926, 12.346], [0.42, 6.182, 4.235], [3.73, 7.333, 6.535], [0.182, 7.242, 8.49], [0.555, 10.364, 2.874], [14.73, 3.895, 10.938], [9.246, 2.612, 9.362], [10.059, 1.931, 1.221], [0.153, 5.06, 0.223], [7.225, 5.325, 5.157], [7.431, 6.968, 10.164], [11.748, 9.921, 2.628], [0.369, 13.402, 13.659], [8.62, 11.951, 1.221], [10.73, 13.051, 8.354], [8.604, 7.021, 1.699], [7.48, 1.723, 4.138], [10.573, 14.347, 4.294], [7.63, 9.098, 13.779], [12.889, 0.562, 9.629], [8.242, 4.977, 13.363], [1.863, 0.889, 10.89], [4.251, 3.574, 6.816], [7.405, 10.092, 6.023], [10.919, 14.09, 13.034], [3.687, 6.226, 2.054], [14.904, 2.061, 3.545], [0.828, 14.434, 6.137], [5.845, 0.777, 13.507], [11.939, 5.158, 2.518], [6.931, 11.402, 9.622]], "Se": [[1.956, 5.384, 6.507], [10.388, 10.26, 0.318], [4.92, 4.249, 4.38], [13.923, 4.087, 4.883], [6.738, 6.64, 14.836], [10.941, 3.445, 11.243], [2.691, 8.033, 3.466], [13.838, 6.859, 2.031], [5.725, 12.694, 12.911], [13.558, 4.551, 8.674], [13.707, 0.339, 5.088], [13.326, 13.25, 8.716], [10.283, 14.624, 10.424], [3.899, 2.459, 10.755], [10.644, 6.091, 0.34], [1.768, 4.462, 2.612], [7.724, 12.675, 7.406], [3.439, 14.958, 14.051], [6.627, 4.75, 11.315], [6.044, 9.426, 8.154], [5.431, 5.706, 7.839], [8.055, 4.702, 2.669], [7.969, 14.242, 4.264]], "Te": [[9.436, 5.142, 8.138], [2.599, 8.796, 8.707], [1.682, 5.749, 10.357], [13.645, 8.899, 10.182], [2.267, 10.962, 14.714], [4.135, 11.206, 5.059], [9.687, 11.29, 3.93], [12.816, 2.834, 1.035], [11.061, 1.386, 7.49], [12.694, 7.125, 6.112], [0.542, 10.06, 5.71], [2.433, 1.297, 4.879], [13.194, 11.758, 13.768], [6.549, 7.899, 4.287], [5.971, 14.873, 9.763], [6.943, 15.029, 0.896], [5.429, 3.316, 14.765], [2.351, 10.255, 12.006], [6.188, 10.157, 1.102], [2.473, 12.49, 3.188], [6.984, 2.151, 6.895], [0.756, 12.131, 10.748], [0.561, 1.276, 8.32], [3.421, 12.442, 7.547], [9.57, 7.221, 12.093], [0.567, 14.572, 1.351], [11.046, 14.389, 1.466], [9.774, 10.62, 9.798], [10.185, 7.217, 4.834], [1.273, 2.819, 13.735], [9.754, 8.932, 7.244], [5.725, 8.849, 11.729], [2.305, 6.811, 14.626], [8.193, 12.092, 13.21], [13.371, 5.582, 12.874], [13.92, 9.284, 14.624], [9.406, 1.257, 13.449], [12.924, 9.919, 6.106], [10.34, 2.203, 4.294], [3.393, 13.631, 10.422], [13.451, 0.32, 12.898], [13.457, 12.153, 2.79], [4.823, 0.179, 2.797]]}}, "structure_as_vasp_had_left_it": {"cubic_cell_side_angstrom": 15.068, "positions_angstrom": {"Sb": [[4.526, 12.385, 0.172], [3.536, 4.277, 12.821], [5.837, 14.294, 6.887], [2.68, 1.303, 0.908], [11.479, 5.983, 9.945], [0.133, 7.968, 12.358], [0.353, 6.06, 4.251], [3.767, 7.177, 6.443], [0.271, 7.296, 8.461], [0.476, 10.313, 2.765], [14.629, 4.039, 11.012], [9.21, 2.681, 9.105], [10.007, 1.929, 1.165], [0.111, 5.016, 0.252], [7.218, 5.324, 5.282], [7.137, 6.741, 10.107], [11.546, 9.801, 2.676], [0.249, 13.351, 13.562], [8.336, 11.705, 1.164], [11.119, 13.123, 8.232], [8.563, 6.978, 1.752], [7.601, 1.734, 4.096], [10.526, 14.078, 4.091], [6.998, 8.67, 13.638], [12.967, 0.919, 9.648], [8.859, 4.686, 12.855], [1.933, 0.8, 10.962], [4.066, 3.513, 6.875], [7.329, 10.186, 6.662], [10.795, 14.148, 12.854], [3.688, 6.108, 2.142], [14.887, 1.925, 3.644], [0.835, 14.584, 6.557], [5.73, 0.76, 13.434], [11.888, 5.081, 2.593], [7.502, 12.211, 9.853]], "Se": [[1.94, 5.222, 6.599], [10.111, 9.966, 0.384], [4.881, 4.278, 4.504], [13.87, 3.94, 4.953], [6.845, 6.402, 14.898], [10.891, 3.716, 11.234], [2.613, 7.913, 3.515], [13.82, 6.81, 2.125], [5.745, 12.495, 12.799], [13.446, 4.738, 8.733], [13.759, 0.13, 5.208], [13.64, 13.581, 8.861], [10.331, 14.698, 10.201], [3.95, 2.392, 10.837], [10.618, 6.026, 0.455], [1.727, 4.345, 2.628], [8.112, 12.909, 7.37], [3.331, 14.836, 13.953], [6.939, 4.304, 11.115], [6.269, 10.001, 9.079], [5.371, 5.605, 7.945], [7.8, 4.694, 2.739], [7.93, 14.189, 4.197]], "Te": [[9.433, 5.293, 8.066], [2.736, 8.837, 8.526], [1.7, 5.796, 10.406], [13.721, 8.951, 10.15], [2.169, 10.869, 14.549], [4.421, 11.243, 4.566], [9.529, 11.21, 4.023], [12.771, 2.821, 1.009], [11.239, 1.585, 7.366], [12.609, 7.168, 6.114], [0.55, 10.139, 5.613], [2.42, 1.309, 4.964], [13.032, 11.691, 13.485], [6.612, 8.023, 4.692], [5.96, 14.906, 9.615], [6.835, 14.898, 0.85], [5.228, 3.167, 14.876], [2.525, 10.169, 11.845], [5.916, 9.986, 1.162], [2.436, 12.464, 2.922], [7.104, 2.204, 6.87], [0.842, 11.97, 10.546], [0.64, 1.706, 8.473], [3.707, 12.37, 7.053], [9.332, 7.423, 11.979], [0.424, 14.488, 1.226], [10.843, 14.279, 1.234], [10.321, 10.856, 9.809], [10.002, 7.364, 4.924], [1.183, 2.831, 13.634], [9.854, 9.071, 7.478], [4.976, 7.616, 11.948], [2.329, 6.716, 14.631], [8.234, 11.965, 13.268], [13.309, 5.771, 12.932], [13.76, 9.288, 14.537], [9.202, 1.333, 13.294], [12.92, 9.962, 6.092], [10.413, 2.132, 4.165], [3.288, 13.519, 10.1], [13.357, 0.411, 12.867], [13.301, 12.041, 2.585], [4.742, 0.186, 2.726]]}}, "notes_on_the_results": {"why_null": "Values of youngs_modulus_gpa, bulk_modulus_gpa and shear_modulus_gpa that aren't known to be sound are left out."}, "run_times": ["melt and quench on a learned NEP in LAMMPS, and an anneal on PET-MAD-S 1.6, 6 runs (97 to 102 atoms): 911 to 1,499 s each on 4 vCPUs (AMD EPYC).", "r²SCAN+rVV10 relaxation in our DFT code, 6 runs (97 to 102 atoms): 146 to 658 s each on 8 vCPUs (Intel Xeon).", "r²SCAN optical spectrum and HSE06 levels in our DFT code, 6 runs (97 to 102 atoms): 147 to 313 s each on 16 vCPUs (AMD EPYC, Intel Xeon)."]}